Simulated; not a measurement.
{"formula": "AcCrSbO6", "space_group": "Cc", "property": "band gap", "method": {"name": "HSE06, without phonons or spin–orbit coupling, but for the values that name the coupling", "program": "dft", "known_error": "In our tests on 44 magnetic insulators of 3d metals, HSE06 missed the measured gap, mostly an edge of absorption, by 0.7 eV on average, and was usually too wide."}, "notes": ["Whether the gap is direct is judged in the zone of the magnetic cell, which is twice as large as the crystal's primitive cell and folds its bands.", "Excitations within a partly filled d shell can absorb light far below this gap.", "That is with the moments along c, and is only an estimate, since a magnet's band edges may be other states in the two methods.", "The remaining notes are on the crystal's structure and ground state.", "r²SCAN+U can choose the wrong magnetic order, or give one to a crystal that really has none.", "With a U, an order of the d orbitals can distort a crystal far more than it really does."], "values": {"band_gap_eV": 2.81, "gap_type": "indirect, but nearly direct", "least_direct_gap_eV": 2.84, "band_gap_with_spin_orbit_eV": 2.8, "sizes_of_the_largest_moments_within_atomic_spheres_μB": {"Cr": 1.69}}, "structure": {"cell": {"a": 5.158, "b": 9.039, "c": 10.751, "beta": 90.71}, "sites": [["Cr", "4a", 0, 0.1637, 0], ["Ac", "4a", 0.0026, 0.496, 0.75], ["Sb", "4a", 0.0095, 0.1653, 0.4999], ["O", "4a", 0.1277, 0.0012, 0.8964], ["O", "4a", 0.193, 0.307, 0.8988], ["O", "4a", 0.2135, 0.3098, 0.3973], ["O", "4a", 0.3161, 0.1911, 0.101], ["O", "4a", 0.3244, 0.1893, 0.6031], ["O", "4a", 0.3987, 0.4903, 0.6023]], "relaxed_in": "r²SCAN+U (U = 1 eV on Cr)", "starting_structure": "a calculated one from the Alexandria database"}, "ground_state": {"method": "r²SCAN+U", "program": "dft", "energy_above_hull_meV_per_atom": 17, "band_gap_eV": 1.14, "band_gap_with_spin_orbit_eV": 1.13, "magnetic_order": "antiferromagnetic"}, "notes_on_the_results": {"notes": ["The gap with spin–orbit coupling is HSE06's, less the 0.01 eV that the coupling takes from the gap in r²SCAN+U on this structure.", "The remaining notes are on the crystal's structure and ground state.", "The crystal's relaxation began in space group P-31c with 18 atoms in the primitive cell, and didn't keep that symmetry."]}, "run_times": {"this_property": ["HSE06 single point (36 atoms, 8 k-points, spin-polarised): 63 s on 32 vCPUs (Intel Xeon)."]}}